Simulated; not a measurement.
{"reaction": "[Hf(OH)₄(H₂O)₂] + C₄H₆O₅ ⇌ [Hf(C₄H₃O₅)(OH)(H₂O)₃] + 2 H₂O", "what": "Exchange of hydroxide, oxide or water for C₄H₆O₅, to give Hf(IV) with 1 × L-malate, at a net charge of 0", "ligand": {"name": "L-malate", "as_a_neutral_molecule": "C₄H₆O₅", "SMILES_without_its_movable_protons,_and_with_its_donors_numbered": "[O-:1][C@@H](CC([O-:4])=[O:5])C([O-:2])=[O:3]"}, "about": "An equilibrium in water at 25 °C and infinite dilution, of the sort that decides what wet etches, cleans and polishes dissolve and keep in solution. A complex here has one central atom, and is given in its lowest form found, with whatever number of bound waters that has. Ions and ligands are crossed to fill series, so many of these species would really precipitate, polymerise or react further, or form too slowly to be seen, and none of that is considered.", "series": ["Exchange of hydroxide, oxide or water for C₄H₆O₅, to give M(IV) with 1 × L-malate, at a net charge of 0", "Exchange of hydroxide, oxide or water for L, with a charge of 0, to give Hf(IV) with 1 × L, at a net charge of 0", "Exchange of hydroxide, oxide or water for C₄H₆O₅, to give Hf(IV) with n × L-malate, at a net charge of 0", "Exchange of hydroxide, oxide or water for C₄H₆O₅, to give Hf(IV) with 1 × L-malate, at a net charge of q"], "method": {"solvent": "There are two models of the water, both inside a continuum. The fuller one gives each solute 12 explicit outer waters, beyond any that are bound to its centre. The other has no outer waters. The continuum has no hydrogen bonds, and hydrates small or highly charged ions too weakly, so without outer waters a reaction that neutralises charge is often too favourable by many powers of ten.", "structures": "The learned potential OrbMol-v2, with a cheap continuum and corrections from DFT, searched the number of bound waters, the donors, the protons' places, the shape and the conformation. The lowest forms were then relaxed in B3LYP-D4 by PySCF, in C-PCM water with SMD's radii, with def2-SVP on H to F, def2-TZVP on heavier atoms (less the main groups' f functions), and diffuse functions on N, chalcogens and halogens. They were ranked by their free energy in ωB97M-V, the main method, less 8 kJ/mol for each bound water, which is our estimate of its gain from outer waters. The lowest was given outer waters, as were any close second and any likely form with one or two more bound waters, which may last only among outer ones. The lowest of those was then taken, by that method and the potential's vibrations, or by DFT's own where those were in doubt. It's used in every method. The model with no outer waters uses the form from which that cluster was begun, which needn't be its own lowest. Except under its clusters, a species is described below as it is with no outer waters.", "outer_waters": "The learned potential searched about 250 arrangements of the outer waters on that form, and B3LYP-D4 relaxed the whole of the likeliest cluster in which the solute keeps its protons and ligands. Its vibrations are from one-sided differences of DFT's forces, less the potential's estimate of their anharmonic error. A solute X has the chemical potential of X(H₂O)₁₂, less that of (H₂O)₁₂ at a twelfth of the liquid's concentration. One minimum so stands for the liquid's many arrangements. Bound waters may come off as it relaxes, which leaves more than 12 outer ones, and those further ones are subtracted at water's own chemical potential. The solute's conformation isn't searched again among the waters, so it may keep an inner hydrogen bond that they would really open. A free ligand, or an ion with only water's ligands, usually has the mean of two or three independent searches. Any CCSD(T) value with outer waters is ωB97M-V's, plus what CCSD(T) changes in the reaction without them, in which each proton is for this counted as H₃O⁺ less H₂O. There is none if a species has another form among the waters.", "free_energies": "All methods share the terms for nuclear motion: a rigid rotor with B3LYP-D4's unscaled harmonic vibrations, from differences of its forces, with Grimme's free-rotor entropy for modes under about 100 cm⁻¹. Small imaginary wavenumbers, which waters' nearly free turns often give, count as real. The terms include the spin's multiplicity and the symmetry number, which for a complex and its clusters is that of its donors on the nearest ideal polyhedron, halved if it's chiral and its ligand isn't. A linear complex has the whole molecule's, if that is larger. Other forms, conformers and orbital degeneracy aren't counted. Solutes are at 1 mol/L, and water is the pure liquid.", "stand_ins": "So it searched again, with a closed-shell element standing in for the centre, for the outer waters of [Hf(OH)₄(H₂O)₂], and for the outer waters of [Hf(C₄H₃O₅)(OH)(H₂O)₃]. DFT relaxed both results with the real element, and the second was taken if it was clearly lower or a new form.", "energies": "Final energies are single points by PySCF, in the def2-TZVPD basis with density fitting, in SMD's continuum of water at 25 °C, with SMD18's radii for Br and I and at least 2 Å for each metal. Elements past Kr have def2's scalar-relativistic core potentials, and there is no other relativity, no spin–orbit coupling and no counterpoise correction. The second continuum is C-PCM, with 1.2 times the van der Waals radii (1.32 Å for H, and at least 2.4 Å for metals) and no surface tensions. The values in a vacuum are on the same structures. There most ions with two or more negative charges don't bind their last electrons, which only the basis holds in. CCSD(T) is a composite estimate of its basis limit in a vacuum, with ωB97M-V's solvation energy added: Hartree–Fock in quadruple zeta, MP2's correlation extrapolated from triple and quadruple zeta (both by PySCF), and Psi4's DLPNO-CCSD(T) less its local MP2 in triple zeta, with its normal cut-offs, but for a tight one on pairs and looser ones on triples. The bases are jun-cc-pV(n+d)Z for H, B to F and Al to Cl, cc-pwCVnZ for the d block, and aug-cc-pwCVnZ less its highest diffuse shell for the heavier p block, with core potentials from Cu on. The d block's outer cores and the heavier p block's d shells are correlated, and other cores are frozen. On 14 small reactions of ours, the local approximation was 0.014 eV (0.6% of their mean size) from canonical CCSD(T) on average, and at most 0.04 eV (3%), and bound every complex a little too weakly.", "water": "With outer waters, a water molecule's chemical potential is the step from (H₂O)₁₂ to (H₂O)₁₃, by the means of about 16 searches of each. Without them, it's that of one molecule in the continuum, at 55.34 mol/L.", "properties": "Charges, spins and Wiberg's bond orders are of ωB97M-V's orbitals in SMD, in intrinsic atomic orbitals that are built on the free atoms' Hartree–Fock orbitals. The frontier levels are that calculation's too, where the lowest empty one is often a diffuse state, and the dipole is about the centre of mass.", "tests": "Of 464 species that were searched again with twice the starts, 13 came out over 14 kJ/mol lower with outer waters, which is 2.5 powers of ten in a constant, and 13 as much higher. The largest fall was 25 kJ/mol. Of 925 searches of outer waters on ions that had several, 1 ended over 25 kJ/mol above their middle one, or the lower of two. Such a stray is left out, but wouldn't be noticed in a complex with a ligand, which nearly always has only one. In 189 reactions with no outer waters, ωB97M-V/def2-QZVPPD was 2.9 kJ/mol from the main method on average (4.2% of their free energies' mean size). In 189 reactions with no outer waters, ωB97M-V by Psi4 was 0.9 kJ/mol from the main method on average (1.3% of their free energies' mean size).", "runs": "The runs below include those on rival forms, whose warnings needn't apply to the forms that are used."}, "results": [{"model": "with 12 outer waters", "equation": "[Hf(OH)₄(H₂O)₂] + C₄H₆O₅ ⇌ [Hf(C₄H₃O₅)(OH)(H₂O)₃] + 2 H₂O", "known_error": "We found too few measured constants of this sort to check it. As a rough guide, this is the check of our binding constants. Against 553 binding constants that were measured, or follow from measured constants, ωB97M-V's values with 12 outer waters were 2.5 powers of ten off on average (50% of their mean size), with a mean error of +1.8.", "scatter": "Independent searches of one solute's outer waters scatter by about 6 kJ/mol, which here is a standard deviation of about 1.3 in the value.", "log₁₀ K of exchange": {"ωB97M-V": 11.9, "PBE0-D3(BJ)": 11.9, "r²SCAN-D4": 11.0, "CCSD(T)": 12.4}, "agreement": "The 4 methods agree in sign, and span 1.4, or 12% of ωB97M-V's value. They share the structures and the model of the water, whose errors aren't in that spread."}, {"model": "with no outer waters", "equation": "[Hf(OH)₄(H₂O)₂] + C₄H₆O₅ ⇌ [Hf(C₄H₃O₅)(OH)(H₂O)₃] + 2 H₂O", "known_error": "We found too few measured constants of this sort to check it. As a rough guide, this is the check of our binding constants. Against 553 binding constants that were measured, or follow from measured constants, ωB97M-V's values with no outer waters were 9.3 powers of ten off on average (185% of their mean size), with a mean error of +9.3.", "log₁₀ K of exchange": {"ωB97M-V": 9.5, "PBE0-D3(BJ)": 9.0, "r²SCAN-D4": 8.9, "LC-ωPBE-D3(BJ)": 10.0, "CCSD(T)": 9.9}, "agreement": "The 5 methods agree in sign, and span 1.1, or 12% of ωB97M-V's value. They share the structures and the model of the water, whose errors aren't in that spread.", "in_another_continuum": {"ωB97M-V in C-PCM": 7.1}}], "free_energy's_parts_kJ_per_mol": {"ωB97M-V energy in a vacuum": 21.0, "ωB97M-V SMD solvation": -84.0, "B3LYP-D4 nuclear motion, with spin and symmetry": 8.7, "total with no outer waters": -54.3, "ωB97M-V change to the model with outer waters": -13.9, "total with 12 outer waters": -68.1}, "species": [{"species": "[Hf(OH)₄(H₂O)₂]", "spin": "singlet", "coordination_number": 6, "shape": "distorted octahedral", "opposite_each_other": ["H₂O and OH", "H₂O and OH", "OH and OH"], "bonds_to_the_centre": [{"donor": "OH", "B3LYP-D4_lengths_Å": [2.021, 2.024, 2.038, 2.04], "ωB97M-V_bond_orders": [0.82, 0.81, 0.76, 0.76]}, {"donor": "H₂O", "B3LYP-D4_lengths_Å": [2.356, 2.368], "ωB97M-V_bond_orders": [0.29, 0.28]}], "ωB97M-V_charges_e": {"Hf": 1.69, "H₂O, on average": 0.17, "OH, on average": -0.51}, "most_positive_proton": {"on": "O", "ωB97M-V_charge_e": 0.435, "B3LYP-D4_bond_length_Å": 0.971}, "ωB97M-V_levels_eV": {"highest filled": -10.552, "lowest empty": 0.599}, "ωB97M-V_dipole_D": 15.72, "ωB97M-V_SMD_solvation_energy_kJ_per_mol": -217.2, "CCSD_T1_diagnostic": 0.015, "B3LYP-D4_zero_point_energy_kJ_per_mol": 253.5, "symmetry_number": 2, "searched": {"relaxations by the learned potential": 264, "constitutions ranked by DFT": 9, "forms that DFT began to relax": 6}, "other_forms": [{"form": "[Hf(OH)₄(H₂O)]", "spin": "singlet", "shape": "trigonal bipyramidal", "donors": {"OH": 4, "H₂O": 1}, "free_energy_above_it_with_no_outer_waters_kJ_per_mol": {"ωB97M-V": 10.7, "PBE0-D3(BJ)": 4.7, "r²SCAN-D4": 11.2, "LC-ωPBE-D3(BJ)": 7.1}}], "its_clusters_with_outer_waters": [{"hydrogen_bonds_given_to_the_outer_waters": 7, "hydrogen_bonds_taken_from_them": 5, "ωB97M-V_charge_on_them_e": 0.03, "B3LYP-D4_bonds_to_the_centre_Å": {"OH": [1.998, 2.036, 2.067, 2.097], "H₂O": [2.283, 2.369]}, "ωB97M-V_chemical_potential_less_that_with_no_outer_waters_kJ_per_mol": -18.2}, {"hydrogen_bonds_given_to_the_outer_waters": 8, "hydrogen_bonds_taken_from_them": 5, "ωB97M-V_charge_on_them_e": 0.0, "B3LYP-D4_bonds_to_the_centre_Å": {"OH": [2.013, 2.021, 2.071, 2.114], "H₂O": [2.293, 2.334]}, "ωB97M-V_chemical_potential_less_that_with_no_outer_waters_kJ_per_mol": -17.4}, {"hydrogen_bonds_given_to_the_outer_waters": 6, "hydrogen_bonds_taken_from_them": 4, "ωB97M-V_charge_on_them_e": 0.13, "B3LYP-D4_bonds_to_the_centre_Å": {"OH": [2.0, 2.057, 2.061, 2.087], "H₂O": [2.28, 2.326]}, "ωB97M-V_chemical_potential_less_that_with_no_outer_waters_kJ_per_mol": -18.5}]}, {"species": "C₄H₆O₅", "spin": "singlet", "the_ligands'_movable_protons_are_on": {"alcohol O": 1, "carboxyl O (like atom 4)": 1, "carboxyl O (like atom 2)": 1}, "most_positive_proton": {"on": "O", "ωB97M-V_charge_e": 0.433, "B3LYP-D4_bond_length_Å": 0.977}, "ωB97M-V_most_negative_donor's_charge_e": -0.63, "ωB97M-V_levels_eV": {"highest filled": -10.602, "lowest empty": 0.84}, "ωB97M-V_dipole_D": 5.03, "ωB97M-V_SMD_solvation_energy_kJ_per_mol": -75.2, "CCSD_T1_diagnostic": 0.0148, "B3LYP-D4_zero_point_energy_kJ_per_mol": 286.2, "symmetry_number": 1, "searched": {"relaxations by the learned potential": 220, "constitutions ranked by DFT": 2, "forms that DFT began to relax": 5}, "its_clusters_with_outer_waters": [{"hydrogen_bonds_given_to_the_outer_waters": 3, "hydrogen_bonds_taken_from_them": 4, "ωB97M-V_charge_on_them_e": 0.13, "ωB97M-V_chemical_potential_less_that_with_no_outer_waters_kJ_per_mol": -12.7}, {"hydrogen_bonds_given_to_the_outer_waters": 2, "hydrogen_bonds_taken_from_them": 4, "ωB97M-V_charge_on_them_e": 0.09, "ωB97M-V_chemical_potential_less_that_with_no_outer_waters_kJ_per_mol": -6.0}, {"hydrogen_bonds_given_to_the_outer_waters": 3, "hydrogen_bonds_taken_from_them": 6, "ωB97M-V_charge_on_them_e": 0.03, "ωB97M-V_chemical_potential_less_that_with_no_outer_waters_kJ_per_mol": -4.9}]}, {"species": "[Hf(C₄H₃O₅)(OH)(H₂O)₃]", "spin": "singlet", "coordination_number": 7, "shape": "distorted capped octahedral", "opposite_each_other": ["H₂O and carboxyl O (like atom 4) of C₄H₃O₅"], "bonds_to_the_centre": [{"donor": "alcohol O of C₄H₃O₅", "B3LYP-D4_lengths_Å": [2.04], "ωB97M-V_bond_orders": [0.73]}, {"donor": "carboxyl O (like atom 4) of C₄H₃O₅", "B3LYP-D4_lengths_Å": [2.132], "ωB97M-V_bond_orders": [0.54]}, {"donor": "carboxyl O (like atom 2) of C₄H₃O₅", "B3LYP-D4_lengths_Å": [2.217], "ωB97M-V_bond_orders": [0.42]}, {"donor": "OH", "B3LYP-D4_lengths_Å": [2.037], "ωB97M-V_bond_orders": [0.79]}, {"donor": "H₂O", "B3LYP-D4_lengths_Å": [2.267, 2.275, 2.288], "ωB97M-V_bond_orders": [0.35, 0.36, 0.34]}], "ωB97M-V_charges_e": {"Hf": 1.74, "C₄H₃O₅": -1.88, "H₂O, on average": 0.21, "OH": -0.49}, "most_positive_proton": {"on": "O", "ωB97M-V_charge_e": 0.447, "B3LYP-D4_bond_length_Å": 0.972}, "ωB97M-V_levels_eV": {"highest filled": -9.653, "lowest empty": 0.546}, "ωB97M-V_dipole_D": 24.13, "ωB97M-V_SMD_solvation_energy_kJ_per_mol": -314.8, "CCSD_T1_diagnostic": 0.0162, "B3LYP-D4_zero_point_energy_kJ_per_mol": 425.5, "symmetry_number": 1, "searched": {"relaxations by the learned potential": 264, "constitutions ranked by DFT": 32, "forms that DFT began to relax": 9}, "other_forms": [{"form": "[Hf(C₄H₄O₅)(OH)₂(H₂O)₂]", "spin": "singlet", "shape": "pentagonal bipyramidal", "donors": {"alcohol OH of C₄H₄O₅": 1, "carboxyl O (like atom 4) of C₄H₄O₅": 1, "carboxyl O (like atom 2) of C₄H₄O₅": 1, "H₂O": 2, "OH": 2}, "the_ligands'_movable_protons_are_on": {"alcohol O, bound to the centre": 1}, "free_energy_above_it_with_no_outer_waters_kJ_per_mol": {"ωB97M-V": -3.9, "PBE0-D3(BJ)": -4.8, "r²SCAN-D4": -4.3, "LC-ωPBE-D3(BJ)": -4.5}}, {"form": "[Hf(C₄H₄O₅)(OH)₂(H₂O)]", "spin": "singlet", "shape": "octahedral", "donors": {"alcohol OH of C₄H₄O₅": 1, "carboxyl O (like atom 4) of C₄H₄O₅": 1, "carboxyl O (like atom 2) of C₄H₄O₅": 1, "OH": 2, "H₂O": 1}, "the_ligands'_movable_protons_are_on": {"alcohol O, bound to the centre": 1}, "free_energy_above_it_with_no_outer_waters_kJ_per_mol": {"ωB97M-V": -6.3, "PBE0-D3(BJ)": -13.6, "r²SCAN-D4": -5.4, "LC-ωPBE-D3(BJ)": -13.0}}], "B3LYP-D4_harmonic_wavenumbers_cm⁻¹": "40 64 74 76 115 129 132 150 157 180 187 206 210 215 233 246 267 271 290 299 313 327 333 360 367 371 376 483 506 523 544 570 577 590 607 612 702 722 847 880 914 974 1028 1110 1204 1276 1309 1328 1366 1381 1391 1551 1560 1572 1633 1656 3048 3058 3117 3735 3739 3745 3812 3820 3826 3835", "B3LYP-D4_atoms_Å": "Hf 0.000 0.000 0.000; O 0.392 -0.363 1.969; C 0.141 0.724 2.826; C 1.324 1.706 2.823; C 1.737 2.244 1.456; O 2.513 3.205 1.391; O 1.281 1.659 0.390; C -1.148 1.438 2.374; O -1.463 1.216 1.139; O -1.786 2.172 3.137; H -0.011 0.375 3.862; H 2.206 1.187 3.234; H 1.125 2.562 3.485; O -1.944 -1.116 -0.335; O -1.000 1.450 -1.460; O 1.031 -0.316 -1.727; O 0.590 -2.191 0.169; H -1.956 -1.870 -0.948; H -2.743 -0.595 -0.519; H -1.058 1.200 -2.396; H -1.847 1.857 -1.217; H 1.769 -0.937 -1.794; H 0.286 -2.683 0.950; H 0.489 -2.778 -0.598", "forms_compared_with_outer_waters": {"about": "Each is from its own search, and as DFT left it. Their free energies are by ωB97M-V and the learned potential's vibrations, and are unsure by about 10 kJ/mol. ", "forms": [{"form": "[Hf(C₄H₃O₅)(OH)(H₂O)₃]", "spin": "singlet", "shape": "capped octahedral", "donors": {"alcohol O of C₄H₃O₅": 1, "carboxyl O (like atom 4) of C₄H₃O₅": 1, "carboxyl O (like atom 2) of C₄H₃O₅": 1, "H₂O": 3, "OH": 1}, "free_energy_kJ_per_mol": 0}, {"form": "[Hf(C₄H₄O₅)(OH)₂(H₂O)₂]", "spin": "singlet", "shape": "pentagonal bipyramidal", "donors": {"alcohol OH of C₄H₄O₅": 1, "carboxyl O (like atom 4) of C₄H₄O₅": 1, "carboxyl O (like atom 2) of C₄H₄O₅": 1, "H₂O": 2, "OH": 2}, "the_ligands'_movable_protons_are_on": {"alcohol O, bound to the centre": 1}, "free_energy_kJ_per_mol": 17}, {"form": "[Hf(C₄H₄O₅)(OH)₂(H₂O)₃]", "spin": "singlet", "shape": "dodecahedral", "donors": {"alcohol OH of C₄H₄O₅": 1, "carboxyl O (like atom 4) of C₄H₄O₅": 1, "carboxyl O (like atom 2) of C₄H₄O₅": 1, "H₂O": 3, "OH": 2}, "the_ligands'_movable_protons_are_on": {"alcohol O, bound to the centre": 1}, "free_energy_kJ_per_mol": 23}]}, "its_clusters_with_outer_waters": [{"hydrogen_bonds_given_to_the_outer_waters": 6, "hydrogen_bonds_taken_from_them": 7, "ωB97M-V_charge_on_them_e": 0.06, "B3LYP-D4_bonds_to_the_centre_Å": {"alcohol O of C₄H₃O₅": [2.073], "carboxyl O (like atom 4) of C₄H₃O₅": [2.148], "carboxyl O (like atom 2) of C₄H₃O₅": [2.263], "OH": [2.089], "H₂O": [2.207, 2.217, 2.226]}, "ωB97M-V_chemical_potential_less_that_with_no_outer_waters_kJ_per_mol": -57.8}], "the_first_cluster's_B3LYP-D4_atoms_Å": "Hf 0.000 0.000 0.000; O 0.456 -0.334 1.994; C 0.017 0.642 2.904; C 0.978 1.844 2.937; C 1.147 2.548 1.599; O 1.560 3.720 1.560; O 0.868 1.893 0.524; C -1.377 1.119 2.477; O -1.674 0.858 1.259; O -2.116 1.760 3.250; H -0.054 0.226 3.922; H 1.974 1.481 3.240; H 0.661 2.581 3.688; O -1.604 -1.426 -0.514; O -1.275 1.219 -1.343; O 1.261 0.161 -1.658; O 1.094 -1.939 0.009; H -1.605 -2.332 -0.078; H -2.526 -1.062 -0.424; H -1.091 1.293 -2.317; H -1.531 2.149 -1.043; H 2.114 -0.291 -1.593; H 0.937 -2.514 0.798; H 1.069 -2.518 -0.809; O 0.755 4.642 -0.984; H 1.119 4.365 -0.113; H 1.069 3.948 -1.608; O 0.354 -2.970 2.414; H 1.011 -3.338 3.049; H 0.365 -1.983 2.505; O 1.523 2.597 -2.764; H 1.519 1.701 -2.320; H 2.386 2.673 -3.199; O -1.325 2.380 5.825; H -2.138 2.343 6.350; H -1.606 2.140 4.911; O 2.192 -4.009 4.198; H 1.958 -4.902 4.497; H 3.072 -4.111 3.802; O -0.764 1.640 -3.980; H -0.504 0.750 -4.278; H 0.089 2.078 -3.754; O -3.927 -0.188 0.091; H -4.303 0.360 -0.614; H -3.320 0.407 0.583; O 1.041 -3.394 -2.212; H 0.390 -4.111 -2.168; H 0.661 -2.735 -2.842; O 0.047 -1.246 -3.649; H 0.466 -0.693 -2.936; H -0.884 -1.314 -3.386; O -1.645 -3.753 0.737; H -1.328 -4.487 0.189; H -0.939 -3.609 1.413; O -1.845 3.692 -0.713; H -2.181 3.821 0.206; H -0.952 4.112 -0.750; O -2.915 4.023 1.830; H -2.753 3.208 2.358; H -3.880 4.089 1.761"}], "run_times": ["a search by a learned potential (OrbMol-v2, with a cheap continuum), with single points by B3LYP-D4 in C-PCM water in PySCF, 2 runs (3 to 18 atoms): 18 to 164 s each on 8 vCPUs (AMD EPYC).", "relaxation of the likeliest forms by B3LYP-D4 in C-PCM water, in PySCF, 2 runs (15 to 18 atoms): 253 to 314 s each on 8 vCPUs (AMD EPYC).", "a search by a learned potential (OrbMol-v2, with a cheap continuum), with single points and forces by B3LYP-D4 in C-PCM water in PySCF (21 atoms): 214 s on 8 vCPUs (AMD EPYC).", "relaxation of the likeliest forms by B3LYP-D4 in C-PCM water, in PySCF (3 atoms): 17 s on 4 vCPUs (AMD EPYC).", "vibrations by B3LYP-D4 in C-PCM water, in PySCF, 2 runs (3 to 12 atoms): 5 to 464 s each on 4 vCPUs (AMD EPYC).", "def2-TZVPD single points in PySCF, in four functionals in SMD water, and in ωB97M-V also in C-PCM and a vacuum, 10 runs (3 to 21 atoms): 11 to 996 s each on 4 vCPUs (AMD EPYC, Intel Xeon).", "vibrations by B3LYP-D4 in C-PCM water, in PySCF, 5 runs (15 to 24 atoms): 137 to 855 s each on 16 vCPUs (AMD EPYC, Intel Xeon).", "a search for forms with more bound waters by a learned potential (OrbMol-v2, with a cheap continuum), with single points by B3LYP-D4 in C-PCM water in PySCF, 2 runs (21 to 27 atoms): 96 to 107 s each on 8 vCPUs (AMD EPYC).", "a search of outer waters by a learned potential (OrbMol-v2, with a cheap continuum), 9 runs (51 to 63 atoms): 556 to 1,531 s each on 32 vCPUs (AMD EPYC, Intel Xeon).", "relaxation with outer waters by B3LYP-D4 in C-PCM water, in PySCF, 9 runs (51 atoms): 525 to 1,146 s each on 16 vCPUs (AMD EPYC, Intel Xeon).", "a search of outer waters by a learned potential (OrbMol-v2, with a cheap continuum), with a closed-shell stand-in for the centre, 6 runs (51 to 63 atoms): 645 to 2,428 s each on 32 vCPUs (AMD EPYC, Intel Xeon).", "vibrations with outer waters by B3LYP-D4 in C-PCM water, in PySCF, 15 runs (51 to 60 atoms): 1,261 to 2,581 s each on 32 vCPUs (AMD EPYC, Intel Xeon).", "def2-TZVPD single points in PySCF, in three functionals in SMD water, 6 runs (51 atoms): 850 to 1,152 s each on 16 vCPUs (AMD EPYC, Intel Xeon).", "a search by a learned potential (OrbMol-v2, with a cheap continuum), with single points by B3LYP-D4 in C-PCM water in PySCF (15 atoms): 135 s on 16 vCPUs (AMD EPYC).", "a search by a learned potential (OrbMol-v2, with a cheap continuum), with single points and forces by B3LYP-D4 in C-PCM water in PySCF (33 atoms): 886 s on 16 vCPUs (AMD EPYC).", "relaxation of the likeliest forms by B3LYP-D4 in C-PCM water, in PySCF (27 atoms): 974 s on 16 vCPUs (Intel Xeon).", "def2-TZVPD single points in PySCF, in four functionals in SMD water, and in ωB97M-V also in C-PCM and a vacuum, 3 runs (24 atoms): 632 to 739 s each on 8 vCPUs (AMD EPYC, Intel Xeon).", "relaxation with outer waters by B3LYP-D4 in C-PCM water, in PySCF, 6 runs (60 to 63 atoms): 1,069 to 1,702 s each on 32 vCPUs (AMD EPYC).", "def2-TZVPD single points in PySCF, in three functionals in SMD water, 3 runs (60 to 63 atoms): 1,053 to 2,128 s each on 32 vCPUs (AMD EPYC, Intel Xeon)."]}